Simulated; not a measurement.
{"formula": "K3NaSn3Se8", "space_group": "P4/nbm", "property": "Bader charges", "method": {"name": "r²SCAN+rVV10, with Bader's analysis of the density", "program": "our DFT code", "known_error": "In our tests on over 100 crystals, our DFT code's and VASP's mean charges of an element differed by 0.01 e in the median, and by about 0.3 e at most, in perchlorates, where our DFT code's match a calculation with all the electrons."}, "notes": ["Sites are numbered by element in the order of the structure's list, and are given only where an element's atoms differ by 0.05 e or more.", "A Bader charge is not an oxidation state: in a salt it's usually smaller, and in an alloy it also counts how the atoms share the space.", "Our own script averages the atoms' charges, and gives any maximum of the density on a bond between two like atoms of a non-metal or metalloid to those atoms.", "The values leave out spin–orbit coupling.", "The remaining notes are on the crystal's structure and ground state.", "The gap in r²SCAN+rVV10 is typically 20 to 30% too narrow, by our tests."], "structure": {"origin_choice": 2, "cell": {"a": 8.1, "c": 13.712}, "sites": [["K", "2a", 0.25, 0.25, 0], ["K", "4g", 0.25, 0.25, 0.2743], ["Na", "2c", 0.75, 0.25, 0], ["Sn", "2d", 0.75, 0.25, 0.5], ["Sn", "4h", 0.75, 0.25, 0.2445], ["Se", "8m", 0.0671, 0.9329, 0.145], ["Se", "8m", 0.0837, 0.9163, 0.6232]], "relaxed_in": "r²SCAN+rVV10", "starting_structure": "a measured one from the Crystallography Open Database"}, "values": {"mean_charges_e": {"K": 0.82, "Na": 0.84, "Sn": 1.26, "Se": -0.88}, "charges_of_unlike_sites_e": {"Se1": -1.0, "Se2": -0.77}, "mean_basin_volumes_Å3": {"K": 21.3, "Na": 10.3, "Sn": 20.3, "Se": 38.5}}, "ground_state": {"method": "r²SCAN+rVV10", "program": "our DFT code", "energy_above_hull_meV_per_atom": 0, "magnetic_order": "none"}, "run_times": {"this_property": ["Our DFT code, r²SCAN+rVV10 single point with Bader charges (30 atoms, 75 k-points): 30 s on 16 vCPUs (AMD EPYC)."]}}